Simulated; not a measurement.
{"formula": "TeSO4", "space_group": "Ima2", "property": "Seebeck coefficient against doping and temperature", "of": {"carriers": "holes"}, "method": {"name": "Boltzmann equation at a constant relaxation time, on r²SCAN's bands with spin–orbit coupling", "program": "The DFT code and BoltzTraP2 26.3.1", "known_error": "In our only tests with gaps over 1 eV in r²SCAN, on three oxides and TiCoSb, whose gaps reach 2.2 eV, it fell short of all 14 measured coefficients, typically by a third."}, "notes": ["BoltzTraP2 interpolated the bands from 461 k-points that symmetry leaves distinct, and misses further points near the edges by about 1 meV.", "Each mass is that of one parabolic band with as many holes and the same conductivity or Seebeck coefficient.", "The values without an axis are for grains of all orientations side by side.", "While one sign of carrier conducts, the coefficient depends on how the relaxation time changes with energy, and not on its length. The second set of values has scattering in proportion to the density of states, which in doped crystals missed measurements by more, nearly always falling short, and sometimes had the wrong sign.", "Doping only moves the Fermi level in the static crystal's bands, which is crude at 10²¹ per cm³. Phonon drag and polarons are left out, and whether the crystal can be so doped or so heated isn't calculated.", "The remaining notes are on the crystal's structure and ground state.", "The gap in r²SCAN is typically 20 to 30% too narrow, by our tests.", "With spin–orbit coupling a gap in r²SCAN is usually too narrow, so it needn't be nearer the real one than the gap without."], "caution": "Some of these results are doubtful; see the notes after them.", "structure": {"cell": {"a": 6.582, "b": 12.259, "c": 4.478}, "sites": [["Te", "4b", 0.25, 0.1373, 0], ["S", "4b", 0.25, 0.6253, 0.2722], ["O", "4b", 0.25, 0.2012, 0.6138], ["O", "4b", 0.25, 0.5056, 0.1798], ["O", "8c", 0.072, 0.636, 0.5011]], "relaxed_in": "r²SCAN", "starting_structure": "a guess, made by putting other elements into another crystal's structure, and relaxing or resizing it with learned potentials"}, "values": {"net_doping_per_cm3": [1e+18, 1e+19, 1e+20, 1e+21], "seebeck_coefficient_microvolt_per_K": {"300 K": [720, 522, 325, 134], "600 K": [779, 581, 382, 183], "900 K": [804, 606, 407, 206]}, "seebeck_coefficient_with_scattering_by_density_of_states_microvolt_per_K": {"300 K": [706, 508, 314, 142], "600 K": [780, 582, 384, 186], "900 K": [805, 606, 408, 206]}, "seebeck_coefficient_by_axis_microvolt_per_K": {"a": {"300 K": [763, 564, 366, 165], "600 K": [813, 615, 416, 212], "900 K": [834, 636, 437, 234]}, "b": {"300 K": [657, 458, 260, 70], "600 K": [723, 525, 327, 137], "900 K": [764, 566, 368, 175]}, "c": {"300 K": [720, 522, 324, 127], "600 K": [766, 568, 369, 166], "900 K": [784, 585, 386, 183]}}, "conductivity_over_relaxation_time_1e18_per_ohm_m_s": {"300 K": [0.0072, 0.072, 0.71, 6.9], "600 K": [0.007, 0.07, 0.7, 7.0], "900 K": [0.0068, 0.068, 0.68, 6.7]}, "conductivity_over_relaxation_time_by_axis_1e18_per_ohm_m_s": {"a": {"300 K": [0.006, 0.06, 0.62, 7.3], "600 K": [0.008, 0.08, 0.81, 8.9], "900 K": [0.009, 0.09, 0.91, 9.5]}, "b": {"300 K": [0.004, 0.039, 0.37, 2.3], "600 K": [0.0023, 0.023, 0.23, 1.8], "900 K": [0.0018, 0.018, 0.18, 1.5]}, "c": {"300 K": [0.011, 0.12, 1.1, 11], "600 K": [0.011, 0.11, 1.1, 10], "900 K": [0.0095, 0.095, 0.95, 9.0]}}, "fermi_level_below_the_valence_band_top_eV": {"300 K": [-0.16, -0.1, -0.04, 0.05], "600 K": [-0.36, -0.24, -0.12, 0.02], "900 K": [-0.57, -0.39, -0.21, -0.01]}, "conductivity_mass_in_electron_masses": {"300 K": [3.9, 3.9, 4.0, 4.1], "600 K": [4.0, 4.0, 4.0, 4.0], "900 K": [4.2, 4.2, 4.2, 4.2]}, "seebeck_mass_in_electron_masses": {"300 K": [5.8, 5.8, 5.8, 5.2], "600 K": [4.6, 4.6, 4.5, 4.1], "900 K": [3.7, 3.7, 3.7, 3.4]}, "highest_power_factor_over_relaxation_time_1e10_W_per_m_K2_s": {"300 K": 13, "600 K": 23, "900 K": 28}, "doping_at_that_power_factor_per_cm3": {"300 K": 7e+20, "600 K": 1e+21, "900 K": 1e+21}, "seebeck_coefficient_at_that_power_factor_microvolt_per_K": {"300 K": 165, "600 K": 183, "900 K": 206}, "gap_of_these_bands_eV": 3.32}, "ground_state": {"method": "r²SCAN", "program": "dft", "energy_above_hull_meV_per_atom": 92, "magnetic_order": "none"}, "notes_on_the_results": {"notes": ["The bands have a gap of 3.32 eV, against a gap of 3.52 eV without spin–orbit coupling.", "Within 0.3 eV of their top, the valence bands have maxima at the zone-boundary point k = (0, 0.5, 0.5) (2 valleys). Here k is in the reciprocal axes of the conventional cell. Valleys with a barrier of under 15 meV between them count as one.", "The highest power factor is sought among the dopings of 10¹⁷ to 10²¹ per cm³ that give the coefficient the carriers' own sign, and leave the Fermi level within 0.5 eV of the gap. At 600 and 900 K it is still rising at one of those limits."]}, "run_times": {"this_property": ["r²SCAN+SOC single point with band energies, 4 runs (12 atoms, 48 k-points): from 12 s (bands at 26 k-points) to 46 s (bands at 256 k-points) on 16 vCPUs (AMD EPYC), summing to 1.8 min.", "BoltzTraP2, band interpolation and Boltzmann transport (12 atoms, 16 bands, 461 irreducible k-points): 22 s on 4 vCPUs (AMD EPYC).", "BoltzTraP2, band interpolation and search for valleys (12 atoms, 16 bands, 461 irreducible k-points): 13 s on 4 vCPUs (AMD EPYC).", "Together these used 32 vCPU-minutes."]}}